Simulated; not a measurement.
{"formula": "NiI2F2", "space_group": "Cmmm", "property": "band gap", "method": {"name": "HSE06, without phonons or spin–orbit coupling", "program": "dft", "known_error": "In our tests HSE06 left no gap in two magnets that are measured to have one of about 1 eV or more."}, "notes": ["The calculation keeps the crystal's symmetry, so it could miss a gap that needs orbitals or charges to order, or atoms to pair.", "The remaining notes are on the crystal's structure and ground state.", "r²SCAN+U+rVV10 can choose the wrong magnetic order, or give one to a crystal that really has none."], "caution": "Some of these results are doubtful; see the notes after them.", "structure": {"cell": {"a": 6.277, "b": 7.861, "c": 3.976}, "sites": [["Ni", "2a", 0, 0, 0], ["I", "4j", 0, 0.2474, 0.5], ["F", "4g", 0.2876, 0, 0]], "relaxed_in": "r²SCAN+U+rVV10 (U = 2.4 eV on Ni)", "starting_structure": "a calculated one from the Open Quantum Materials Database"}, "values": {"band_gap_eV": 0.0, "sizes_of_the_largest_moments_within_atomic_spheres_μB": {"Ni": 1.42}}, "ground_state": {"method": "r²SCAN+U+rVV10", "program": "dft", "energy_above_hull_meV_per_atom": 492, "band_gap_eV": 0.0, "band_gap_with_spin_orbit_eV": 0.0, "magnetic_order": "ferromagnetic"}, "notes_on_the_results": {"notes": ["Neither spin has a gap at the Fermi level in HSE06.", "HSE06's run for the gap ends with other moments than the ground state's: the net moment per formula unit goes from 1.25 to 1.65 μB.", "The remaining notes are on the crystal's structure and ground state.", "The crystal comes out as a metal with its U, which suits insulators: a U favours moments, and an order of charges or orbitals that would open a gap can be missed."]}, "run_times": {"this_property": ["HSE06 single point with band energies, 2 runs (5 atoms, 216 k-points, bands at 10 k-points, spin-polarised): 25 to 31 s each on 16 vCPUs (AMD EPYC).", "PBEsol+U single point, 4 runs (5 atoms, 36 k-points, spin-polarised): 6 to 8 s each on 4 vCPUs (Intel Xeon), summing to 28 s.", "PBEsol+U search for the lowest filling of the orbitals (5 atoms, 36 k-points, spin-polarised, light settings): 23 s on 4 vCPUs (Intel Xeon).", "Together these used 18 vCPU-minutes."]}}